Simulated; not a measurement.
{"material": "amorphous Zr₀.₉Si₀.₁O₂ on GaP", "family": "amorphous insulators on silicon, germanium and other cubic channels", "design": {"channel": "GaP", "host": "Zr", "guest": "Si", "share": 0.1, "nitrogen": 0}, "what": "one periodic stack of amorphous Zr₀.₉Si₀.₁O₂ and GaP(001), with two interfaces", "formula": "Ga48Zr35O90P40Si4", "method": "A stack is periodic, with two abrupt interfaces on GaP(001), and has no native oxide, interlayer, hydrogen or fixed charge. Both of the channel's faces end in Ga. The insulator has just enough extra anions to take the electrons of the faces' cut bonds. The insulator was melted and quenched between the faces by the learned potential PET-MAD, with every mass set to 25 u, under restraints that keep the channel whole, its back bonds free of anions, the anions apart and the film unpolarised. Then r²SCAN relaxed it for up to about eight steps at one k-point, with the channel's inner planes held, and lined up the two sides by the potentials at their atoms. The insulator's edges are medians over 6 cells of the glass alone, which PET-MAD quenched and r²SCAN relaxed. They are from PBE0 with 1/ε∞ of exact exchange, in one snapshot of PET-MAD's zero-point and 300 K vibrations. The channel's edges are HSE06's at r²SCAN's lattice, with the valence edge raised as spin–orbit coupling raises r²SCAN's. The code is our DFT code, but for the channel's lattice and spin–orbit shift and the glass's ε∞, which are VASP's.", "check_against_measurements": {"summary": "This method failed its check, against internal photoemission from one group on 12 channels and photoemission from seven groups on silicon. Between channels, a change in the insulator's conduction edge over the channel's valence edge was 0.68 eV off (root mean square), where 0.5 was allowed and predicting no change gives 0.70. A change of insulator was 0.69 eV off for electrons, against 0.64, and 0.87 for holes, against 0.92. Without silica, both were about twice as far off as predicting no change. Against internal photoemission, the conduction edges of insulators other than silica lay 0.5 eV too low on silicon, on average, and 0.5 eV too high on germanium. Barriers for holes were 0.7 eV too high on average, and Al₂O₃'s and HfO₂'s on silicon 0.9 to 2.3 eV too high. Nine of the alloy channels weren't compared, SiGe among them. The channel's gap, which the barrier for electrons subtracts, is unchecked, as are the density, the permittivity and the bonds.", "properties": {}}, "caveats": ["The potential feels no long-range field, and it sets where the ions near the interface end up, and so the interface's dipole. Melting eight pairs again in r²SCAN moved their mean barriers by up to 0.7 eV, and the standard errors leave that out.", "A stack has a gap if r²SCAN gives it over 0.3 eV at its one k-point. The others are averaged in, and the mean is unsound if they are the majority.", "By our own rule, a cell is partly crystallised if its cations' strongest Bragg peak is over half a perfect crystal's. Glassy ones have 0.15 to 0.4 of it, and some lie between.", "The hybrid's gaps of these glasses can miss those of real films by about 2 eV either way. Silica's is 9.9 eV against a measured 8.9 (Afanas'ev and Stesmans, 2000)."], "this_stack": {"electron_barrier_ev": 0.951, "hole_barrier_ev": 2.513, "r2scan_gap_at_one_k_point_ev": 2.356}, "mean_of_all_stacks": {"electron_barrier_ev": 1.093, "hole_barrier_ev": 2.37, "percent_with_a_gap": 100.0}, "partly_crystallised": false, "strongest_bragg_peak_of_the_cations": 0.403, "mean_atom_of_the_channel_faces": {"bonds_to_insulator_anions": 2.0, "bonds_to_insulator_cations": 0.0, "bonds_along_the_face": 0.0, "share_with_under_four_bonds": 0.0}, "largest_force_left_ev_angstrom": 0.034, "quench_ps": 13.8, "structure_from_learned_potential": {"lattice_angstrom": [[10.9, 0.0, 0.0], [0.0, 10.9, 0.0], [0.0, 0.0, 30.243]], "sites_fractional": [["Ga", 0.0027, 0.0047, 0.4441], ["Ga", 0.2336, 0.238, 0.4533], ["Ga", 0.9703, 0.4643, 0.4603], ["Ga", 0.2931, 0.7773, 0.4519], ["Ga", 0.5159, 0.0141, 0.4518], ["Ga", 0.7325, 0.2331, 0.4512], ["Ga", 0.5146, 0.5079, 0.4471], ["Ga", 0.73, 0.7376, 0.4529], ["P", 0.1182, 0.3753, 0.4098], ["P", 0.3759, 0.1294, 0.4084], ["P", 0.1323, 0.8684, 0.4079], ["P", 0.3801, 0.629, 0.4054], ["P", 0.63, 0.3731, 0.4044], ["P", 0.8686, 0.1242, 0.4042], ["P", 0.6272, 0.8762, 0.4064], ["P", 0.8749, 0.6187, 0.4127], ["Ga", 0.0007, 0.2503, 0.3613], ["Ga", 0.2518, 0.0021, 0.3619], ["Ga", 0.0004, 0.7442, 0.3634], ["Ga", 0.2467, 0.5011, 0.3628], ["Ga", 0.4988, 0.2515, 0.3613], ["Ga", 0.7486, 0.9978, 0.3598], ["Ga", 0.5028, 0.7525, 0.36], ["Ga", 0.7536, 0.5014, 0.3615], ["P", 0.125, 0.125, 0.3154], ["P", 0.375, 0.375, 0.3154], ["P", 0.125, 0.625, 0.3154], ["P", 0.375, 0.875, 0.3154], ["P", 0.625, 0.125, 0.3154], ["P", 0.875, 0.375, 0.3154], ["P", 0.625, 0.625, 0.3154], ["P", 0.875, 0.875, 0.3154], ["Ga", 0.0, 0.0, 0.2703], ["Ga", 0.25, 0.25, 0.2703], ["Ga", 0.0, 0.5, 0.2703], ["Ga", 0.25, 0.75, 0.2703], ["Ga", 0.5, 0.0, 0.2703], ["Ga", 0.75, 0.25, 0.2703], ["Ga", 0.5, 0.5, 0.2703], ["Ga", 0.75, 0.75, 0.2703], ["P", 0.125, 0.375, 0.2253], ["P", 0.375, 0.125, 0.2253], ["P", 0.125, 0.875, 0.2253], ["P", 0.375, 0.625, 0.2253], ["P", 0.625, 0.375, 0.2253], ["P", 0.875, 0.125, 0.2253], ["P", 0.625, 0.875, 0.2253], ["P", 0.875, 0.625, 0.2253], ["Ga", 0.0, 0.25, 0.1802], ["Ga", 0.25, 0.0, 0.1802], ["Ga", 0.0, 0.75, 0.1802], ["Ga", 0.25, 0.5, 0.1802], ["Ga", 0.5, 0.25, 0.1802], ["Ga", 0.75, 0.0, 0.1802], ["Ga", 0.5, 0.75, 0.1802], ["Ga", 0.75, 0.5, 0.1802], ["P", 0.125, 0.125, 0.1352], ["P", 0.375, 0.375, 0.1352], ["P", 0.125, 0.625, 0.1352], ["P", 0.375, 0.875, 0.1352], ["P", 0.625, 0.125, 0.1352], ["P", 0.875, 0.375, 0.1352], ["P", 0.625, 0.625, 0.1352], ["P", 0.875, 0.875, 0.1352], ["Ga", 0.0016, 0.0021, 0.0898], ["Ga", 0.2474, 0.2488, 0.0911], ["Ga", 0.9953, 0.5037, 0.0908], ["Ga", 0.2493, 0.751, 0.0904], ["Ga", 0.5008, 0.9996, 0.0905], ["Ga", 0.7561, 0.2459, 0.0871], ["Ga", 0.509, 0.4937, 0.0887], ["Ga", 0.749, 0.7488, 0.0883], ["P", 0.1214, 0.378, 0.049], ["P", 0.3687, 0.1192, 0.0469], ["P", 0.1222, 0.8739, 0.0442], ["P", 0.3852, 0.6309, 0.0473], ["P", 0.6316, 0.3676, 0.0394], ["P", 0.8956, 0.132, 0.0417], ["P", 0.6295, 0.8842, 0.0431], ["P", 0.8685, 0.6155, 0.0419], ["Ga", 0.0128, 0.277, 0.9919], ["Ga", 0.2636, 0.9829, 0.0002], ["Ga", 0.9788, 0.7624, 0.003], ["Ga", 0.2618, 0.4939, 0.0116], ["Ga", 0.4767, 0.2561, 0.0026], ["Ga", 0.7744, 0.0003, 0.0003], ["Ga", 0.4931, 0.7667, 0.0013], ["Ga", 0.7731, 0.4715, 0.9895], ["O", 0.4642, 0.8055, 0.8352], ["O", 0.161, 0.9657, 0.6593], ["O", 0.8682, 0.2639, 0.8195], ["O", 0.941, 0.2983, 0.7387], ["O", 0.5194, 0.7664, 0.5603], ["Zr", 0.0068, 0.3726, 0.8483], ["O", 0.2447, 0.2104, 0.6673], ["O", 0.9639, 0.9785, 0.5037], ["O", 0.219, 0.9193, 0.8667], ["Zr", 0.8947, 0.6381, 0.6184], ["O", 0.2415, 0.2435, 0.5173], ["O", 0.9762, 0.5482, 0.8743], ["O", 0.6161, 0.6222, 0.4767], ["Zr", 0.853, 0.9168, 0.5549], ["O", 0.9356, 0.8064, 0.596], ["O", 0.7876, 0.9757, 0.8699], ["Zr", 0.1691, 0.5835, 0.553], ["O", 0.2644, 0.7532, 0.7917], ["O", 0.1429, 0.2291, 0.9538], ["O", 0.4005, 0.9158, 0.6083], ["O", 0.7607, 0.3741, 0.706], ["O", 0.4836, 0.2028, 0.5693], ["O", 0.7783, 0.5841, 0.7579], ["Zr", 0.3799, 0.6307, 0.8253], ["O", 0.6075, 0.0821, 0.8262], ["Zr", 0.9993, 0.0825, 0.6503], ["O", 0.6028, 0.5408, 0.6852], ["Zr", 0.8887, 0.6427, 0.8184], ["O", 0.994, 0.7803, 0.8578], ["O", 0.7067, 0.7126, 0.6085], ["O", 0.1094, 0.1234, 0.4655], ["O", 0.4363, 0.2151, 0.8146], ["O", 0.426, 0.4034, 0.4815], ["Zr", 0.1116, 0.5936, 0.7383], ["O", 0.6927, 0.9715, 0.582], ["O", 0.2826, 0.1934, 0.8783], ["O", 0.4507, 0.4647, 0.8119], ["O", 0.6387, 0.3148, 0.7926], ["O", 0.0316, 0.7297, 0.945], ["Zr", 0.2881, 0.338, 0.8101], ["O", 0.3651, 0.9212, 0.7047], ["O", 0.2558, 0.9897, 0.7769], ["O", 0.7665, 0.7903, 0.5114], ["O", 0.9823, 0.2314, 0.8918], ["O", 0.0634, 0.0839, 0.7225], ["Zr", 0.2856, 0.3374, 0.9266], ["O", 0.6156, 0.4611, 0.5498], ["Zr", 0.1194, 0.872, 0.8131], ["Zr", 0.4222, 0.5901, 0.6958], ["Zr", 0.5827, 0.8511, 0.6236], ["O", 0.1912, 0.4288, 0.8722], ["O", 0.2409, 0.5156, 0.7838], ["Zr", 0.3513, 0.8425, 0.5458], ["O", 0.4428, 0.3633, 0.89], ["O", 0.4537, 0.7257, 0.6547], ["Zr", 0.358, 0.8628, 0.9088], ["O", 0.586, 0.897, 0.7677], ["Zr", 0.6932, 0.0131, 0.7125], ["O", 0.8333, 0.5718, 0.5562], ["Zr", 0.6367, 0.8986, 0.8377], ["Zr", 0.3954, 0.87, 0.7674], ["Zr", 0.9638, 0.142, 0.7766], ["Zr", 0.1071, 0.0956, 0.5326], ["O", 0.6055, 0.3114, 0.6439], ["O", 0.1938, 0.5082, 0.9547], ["O", 0.0228, 0.7285, 0.775], ["Si", 0.6784, 0.4237, 0.6649], ["O", 0.0389, 0.0343, 0.8272], ["Zr", 0.1277, 0.0884, 0.8949], ["O", 0.2431, 0.6745, 0.6982], ["Zr", 0.3926, 0.3387, 0.5397], ["Zr", 0.7816, 0.3921, 0.5514], ["Zr", 0.8131, 0.1464, 0.896], ["Zr", 0.6648, 0.7206, 0.7452], ["Zr", 0.1247, 0.6091, 0.9062], ["O", 0.8146, 0.0489, 0.762], ["O", 0.4461, 0.187, 0.9482], ["O", 0.7981, 0.4603, 0.6323], ["O", 0.3011, 0.4701, 0.5694], ["O", 0.2853, 0.6839, 0.8837], ["O", 0.3636, 0.4242, 0.6837], ["O", 0.549, 0.5966, 0.8726], ["O", 0.5855, 0.0252, 0.6553], ["O", 0.2378, 0.7404, 0.591], ["O", 0.6916, 0.8263, 0.6927], ["O", 0.4974, 0.9733, 0.893], ["Si", 0.6265, 0.6558, 0.9144], ["O", 0.7231, 0.7571, 0.8938], ["O", 0.3691, 0.382, 0.9868], ["O", 0.7646, 0.4914, 0.836], ["O", 0.9857, 0.0559, 0.5833], ["O", 0.2877, 0.2614, 0.7455], ["O", 0.048, 0.5573, 0.6016], ["O", 0.8519, 0.8582, 0.9779], ["O", 0.3638, 0.8556, 0.979], ["O", 0.2286, 0.9823, 0.5448], ["O", 0.1159, 0.2702, 0.8096], ["O", 0.6571, 0.2556, 0.8849], ["Zr", 0.9499, 0.3915, 0.6801], ["O", 0.1336, 0.4166, 0.7039], ["Zr", 0.2811, 0.8234, 0.648], ["O", 0.4778, 0.677, 0.7549], ["Zr", 0.2437, 0.0695, 0.7117], ["O", 0.2557, 0.7137, 0.5074], ["O", 0.5636, 0.1325, 0.7397], ["O", 0.6924, 0.5497, 0.943], ["O", 0.749, 0.7725, 0.805], ["O", 0.8384, 0.3517, 0.4865], ["Zr", 0.6213, 0.1554, 0.606], ["Si", 0.2569, 0.3311, 0.6981], ["Si", 0.5651, 0.1838, 0.7887], ["O", 0.8333, 0.0566, 0.6703], ["O", 0.9736, 0.0104, 0.9206], ["O", 0.9761, 0.4907, 0.7898], ["O", 0.5211, 0.7308, 0.9417], ["O", 0.0626, 0.5103, 0.5069], ["O", 0.2369, 0.9986, 0.9404], ["O", 0.6277, 0.1217, 0.4777], ["Zr", 0.6584, 0.6501, 0.5451], ["O", 0.969, 0.5834, 0.6881], ["O", 0.7682, 0.2283, 0.5767], ["Zr", 0.8031, 0.3962, 0.7722], ["O", 0.741, 0.0932, 0.9514], ["Zr", 0.892, 0.8522, 0.9095], ["Zr", 0.5966, 0.4192, 0.8531], ["Zr", 0.4846, 0.1627, 0.8849], ["O", 0.4065, 0.8947, 0.4799], ["O", 0.9999, 0.2605, 0.6406], ["O", 0.8893, 0.3681, 0.9674]]}, "structure_after_r2scan": {"lattice_angstrom": [[10.9, 0.0, 0.0], [0.0, 10.9, 0.0], [0.0, 0.0, 30.243]], "sites_fractional": [["Ga", 0.0047, 0.0083, 0.4444], ["Ga", 0.2355, 0.2424, 0.4539], ["Ga", 0.969, 0.4658, 0.4592], ["Ga", 0.2922, 0.7795, 0.4512], ["Ga", 0.5143, 0.0141, 0.451], ["Ga", 0.7329, 0.2339, 0.4497], ["Ga", 0.5137, 0.5083, 0.4464], ["Ga", 0.7296, 0.7385, 0.4523], ["P", 0.1182, 0.3765, 0.4094], ["P", 0.3745, 0.1309, 0.4082], ["P", 0.1318, 0.8704, 0.4077], ["P", 0.3787, 0.6298, 0.405], ["P", 0.6296, 0.3743, 0.4036], ["P", 0.8697, 0.1247, 0.4036], ["P", 0.6267, 0.8766, 0.4058], ["P", 0.8742, 0.6201, 0.412], ["Ga", 0.0017, 0.251, 0.3611], ["Ga", 0.2517, 0.0027, 0.3619], ["Ga", 0.0006, 0.7451, 0.3632], ["Ga", 0.2466, 0.501, 0.3626], ["Ga", 0.4985, 0.2512, 0.3611], ["Ga", 0.7489, 0.9981, 0.3595], ["Ga", 0.5025, 0.7521, 0.3599], ["Ga", 0.7539, 0.5022, 0.3611], ["P", 0.125, 0.125, 0.3154], ["P", 0.375, 0.375, 0.3154], ["P", 0.125, 0.625, 0.3154], ["P", 0.375, 0.875, 0.3154], ["P", 0.625, 0.125, 0.3154], ["P", 0.875, 0.375, 0.3154], ["P", 0.625, 0.625, 0.3154], ["P", 0.875, 0.875, 0.3154], ["Ga", 0.0, 0.0, 0.2703], ["Ga", 0.25, 0.25, 0.2703], ["Ga", 0.0, 0.5, 0.2703], ["Ga", 0.25, 0.75, 0.2703], ["Ga", 0.5, 0.0, 0.2703], ["Ga", 0.75, 0.25, 0.2703], ["Ga", 0.5, 0.5, 0.2703], ["Ga", 0.75, 0.75, 0.2703], ["P", 0.125, 0.375, 0.2253], ["P", 0.375, 0.125, 0.2253], ["P", 0.125, 0.875, 0.2253], ["P", 0.375, 0.625, 0.2253], ["P", 0.625, 0.375, 0.2253], ["P", 0.875, 0.125, 0.2253], ["P", 0.625, 0.875, 0.2253], ["P", 0.875, 0.625, 0.2253], ["Ga", 0.0, 0.25, 0.1802], ["Ga", 0.25, 0.0, 0.1802], ["Ga", 0.0, 0.75, 0.1802], ["Ga", 0.25, 0.5, 0.1802], ["Ga", 0.5, 0.25, 0.1802], ["Ga", 0.75, 0.0, 0.1802], ["Ga", 0.5, 0.75, 0.1802], ["Ga", 0.75, 0.5, 0.1802], ["P", 0.125, 0.125, 0.1352], ["P", 0.375, 0.375, 0.1352], ["P", 0.125, 0.625, 0.1352], ["P", 0.375, 0.875, 0.1352], ["P", 0.625, 0.125, 0.1352], ["P", 0.875, 0.375, 0.1352], ["P", 0.625, 0.625, 0.1352], ["P", 0.875, 0.875, 0.1352], ["Ga", 0.9999, 0.0032, 0.0897], ["Ga", 0.2469, 0.2496, 0.0911], ["Ga", 0.9946, 0.5038, 0.0905], ["Ga", 0.2481, 0.7521, 0.0903], ["Ga", 0.4997, 0.0003, 0.0903], ["Ga", 0.7543, 0.2476, 0.0869], ["Ga", 0.5072, 0.4947, 0.0886], ["Ga", 0.7482, 0.7497, 0.0882], ["P", 0.1199, 0.3772, 0.0482], ["P", 0.3675, 0.1205, 0.0461], ["P", 0.1194, 0.8743, 0.0439], ["P", 0.3831, 0.632, 0.0468], ["P", 0.629, 0.3688, 0.0385], ["P", 0.8938, 0.1337, 0.041], ["P", 0.6277, 0.8844, 0.0425], ["P", 0.8667, 0.6162, 0.0415], ["Ga", 0.0089, 0.2791, 0.9907], ["Ga", 0.2592, 0.9851, 0.9999], ["Ga", 0.9754, 0.7636, 0.0021], ["Ga", 0.2596, 0.4952, 0.0107], ["Ga", 0.4734, 0.2578, 0.001], ["Ga", 0.771, 0.0017, 0.9998], ["Ga", 0.4897, 0.7682, 0.0005], ["Ga", 0.77, 0.4741, 0.9893], ["O", 0.4615, 0.8041, 0.8332], ["O", 0.1568, 0.9653, 0.6595], ["O", 0.8624, 0.2664, 0.8182], ["O", 0.9352, 0.2992, 0.7376], ["O", 0.5183, 0.7688, 0.5592], ["Zr", 0.0013, 0.3732, 0.8473], ["O", 0.2367, 0.2111, 0.6673], ["O", 0.9641, 0.982, 0.5035], ["O", 0.2125, 0.9204, 0.8664], ["Zr", 0.8929, 0.6374, 0.6179], ["O", 0.2448, 0.2468, 0.5174], ["O", 0.9697, 0.5488, 0.873], ["O", 0.6154, 0.6232, 0.4755], ["Zr", 0.8534, 0.9186, 0.5544], ["O", 0.9346, 0.8038, 0.5944], ["O", 0.7795, 0.9764, 0.8693], ["Zr", 0.168, 0.5851, 0.5518], ["O", 0.2598, 0.7546, 0.7909], ["O", 0.1379, 0.229, 0.9519], ["O", 0.3971, 0.9166, 0.6078], ["O", 0.7538, 0.3724, 0.7049], ["O", 0.4858, 0.1999, 0.5661], ["O", 0.7762, 0.5851, 0.7556], ["Zr", 0.3752, 0.6326, 0.8252], ["O", 0.5996, 0.0809, 0.8243], ["Zr", 0.9948, 0.0823, 0.6505], ["O", 0.5966, 0.5405, 0.6832], ["Zr", 0.8838, 0.6432, 0.8173], ["O", 0.987, 0.7811, 0.8568], ["O", 0.7043, 0.712, 0.6074], ["O", 0.109, 0.1289, 0.4656], ["O", 0.4312, 0.2173, 0.8134], ["O", 0.4219, 0.3997, 0.4784], ["Zr", 0.1076, 0.594, 0.7378], ["O", 0.6913, 0.9711, 0.581], ["O", 0.2755, 0.1941, 0.8766], ["O", 0.4453, 0.467, 0.8102], ["O", 0.6332, 0.3143, 0.7908], ["O", 0.026, 0.7296, 0.9438], ["Zr", 0.2826, 0.3393, 0.8103], ["O", 0.3604, 0.9219, 0.7042], ["O", 0.2528, 0.9906, 0.7763], ["O", 0.766, 0.7904, 0.5109], ["O", 0.9751, 0.2321, 0.8907], ["O", 0.0579, 0.0838, 0.7222], ["Zr", 0.2809, 0.3386, 0.9261], ["O", 0.607, 0.46, 0.5466], ["Zr", 0.1145, 0.8718, 0.8133], ["Zr", 0.4168, 0.5902, 0.6949], ["Zr", 0.5798, 0.8499, 0.6231], ["O", 0.1845, 0.4302, 0.8713], ["O", 0.2349, 0.5161, 0.7827], ["Zr", 0.3486, 0.8441, 0.5453], ["O", 0.4327, 0.3638, 0.8869], ["O", 0.4492, 0.7257, 0.6535], ["Zr", 0.3514, 0.8638, 0.9093], ["O", 0.5828, 0.8972, 0.7659], ["Zr", 0.686, 0.0123, 0.7117], ["O", 0.8277, 0.5685, 0.555], ["Zr", 0.6324, 0.8982, 0.8363], ["Zr", 0.3911, 0.8708, 0.7669], ["Zr", 0.9579, 0.1435, 0.7759], ["Zr", 0.1079, 0.1008, 0.5329], ["O", 0.6015, 0.3122, 0.6411], ["O", 0.1888, 0.5081, 0.9538], ["O", 0.0189, 0.7288, 0.7742], ["Si", 0.6731, 0.4234, 0.6636], ["O", 0.0333, 0.0344, 0.8254], ["Zr", 0.1217, 0.0895, 0.8945], ["O", 0.2379, 0.6751, 0.6971], ["Zr", 0.3993, 0.3438, 0.5388], ["Zr", 0.7747, 0.3914, 0.5492], ["Zr", 0.8064, 0.1468, 0.8956], ["Zr", 0.6602, 0.7198, 0.7439], ["Zr", 0.1186, 0.6082, 0.9055], ["O", 0.808, 0.0523, 0.7604], ["O", 0.4371, 0.1893, 0.9464], ["O", 0.7936, 0.4606, 0.6317], ["O", 0.3036, 0.4748, 0.5673], ["O", 0.279, 0.6848, 0.8831], ["O", 0.3586, 0.4237, 0.6831], ["O", 0.5435, 0.5955, 0.8724], ["O", 0.5823, 0.0247, 0.6539], ["O", 0.2351, 0.742, 0.59], ["O", 0.6863, 0.8259, 0.6913], ["O", 0.4884, 0.9736, 0.8915], ["Si", 0.6206, 0.6564, 0.9138], ["O", 0.7164, 0.7573, 0.8924], ["O", 0.368, 0.3856, 0.985], ["O", 0.7556, 0.4939, 0.8336], ["O", 0.9862, 0.0545, 0.5832], ["O", 0.2819, 0.2626, 0.7454], ["O", 0.044, 0.5563, 0.5994], ["O", 0.848, 0.8593, 0.9768], ["O", 0.3607, 0.859, 0.9787], ["O", 0.2288, 0.9846, 0.5422], ["O", 0.1102, 0.2721, 0.8085], ["O", 0.6486, 0.2545, 0.8831], ["Zr", 0.9441, 0.392, 0.6792], ["O", 0.1282, 0.4179, 0.703], ["Zr", 0.2774, 0.8248, 0.6474], ["O", 0.4734, 0.6776, 0.7532], ["Zr", 0.239, 0.0704, 0.712], ["O", 0.2535, 0.7156, 0.5063], ["O", 0.5548, 0.1323, 0.7381], ["O", 0.6883, 0.5524, 0.9427], ["O", 0.7438, 0.772, 0.8037], ["O", 0.8358, 0.354, 0.4849], ["Zr", 0.6205, 0.1538, 0.6042], ["Si", 0.2512, 0.332, 0.6981], ["Si", 0.5589, 0.1837, 0.7872], ["O", 0.8281, 0.0533, 0.6688], ["O", 0.9659, 0.0113, 0.9185], ["O", 0.9705, 0.4909, 0.7889], ["O", 0.5149, 0.7326, 0.9406], ["O", 0.0629, 0.5112, 0.5054], ["O", 0.23, 0.9981, 0.94], ["O", 0.6278, 0.1223, 0.4752], ["Zr", 0.6554, 0.6514, 0.5441], ["O", 0.965, 0.5845, 0.686], ["O", 0.767, 0.2276, 0.5746], ["Zr", 0.7971, 0.398, 0.7709], ["O", 0.7352, 0.0956, 0.9512], ["Zr", 0.885, 0.8519, 0.9091], ["Zr", 0.5896, 0.4188, 0.8515], ["Zr", 0.4761, 0.1619, 0.8834], ["O", 0.4056, 0.8945, 0.4788], ["O", 0.9923, 0.2603, 0.6403], ["O", 0.886, 0.3713, 0.9664]]}, "definitions": "The barrier for holes is the channel's valence edge less the insulator's, and that for electrons is the insulator's conduction edge less the channel's. By our own rule, the glass's valence edge passes over one filled level for every 20 anions, which in oxides usually puts it 0.2 to 0.7 eV under the highest, and with nitrogen can put it further. Its conduction edge passes over up to as many empty levels that are spread over fewer than ten atoms.", "run_times": ["r²SCAN and HSE06 on the channel's crystal in our DFT code (8 atoms): 15 s on 16 vCPUs (AMD EPYC).", "melt, quench and vibrations of the glass with PET-MAD, 6 runs (99 atoms): 1,009 to 1,249 s each on 4 vCPUs (Intel Xeon).", "r²SCAN relaxation of the glass in our DFT code, 6 runs (99 atoms): 98 to 351 s each on 16 vCPUs (AMD EPYC, Intel Xeon).", "levels of the glass in our DFT code, once with HSE06 and twice with dielectric-dependent PBE0, 6 runs (99 atoms): 183 to 368 s each on 16 vCPUs (AMD EPYC).", "melt and quench of the insulator on the channel with PET-MAD, 10 runs (217 atoms): 1,034 to 1,223 s each on 16 vCPUs (AMD EPYC, Intel Xeon).", "r²SCAN relaxation of the stack in our DFT code, 10 runs (217 atoms): 123 to 203 s each on 16 vCPUs (AMD EPYC)."]}